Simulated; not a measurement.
{"formula": "AgZnInTe3", "space_group": "Cm", "property": "point defect", "of": {"defect": "Sn on In's site"}, "method": {"name": "r²SCAN+rVV10 supercell at one k-point, searched from several starting structures in PBEsol, corrected for its size, and set against HSE06's band edges", "program": "VASP 6.6.1, with our DFT code for the band edges and the permittivity, and pydefect 0.10.1 for the correction", "known_error": "Twenty donors' levels were 0.15 eV from measured ones on average, but the seven deeper than 0.1 eV were 0.4 off and the worst 1.4; formation energies were 0.5 eV off for Schottky and Frenkel pairs, nearly all in halides, and a like calculation of neutral oxygen vacancies was 0.8 eV off."}, "notes": ["Charges from +1 to −1 were calculated, in a supercell of 48 atoms whose images lie 10.9 Å apart. There, at one mean-value k-point, away from Γ, VASP relaxed twelve defect structures with PBEsol, and then, with r²SCAN+rVV10, the best at each charge that the defect held. A relaxation stops, often at its first step in the second functional, once it is predicted to gain under 4 meV more in the first or 8 meV in the second, and that gain is counted. One that runs out of steps may have up to 50 meV left. The size correction (after Kumagai and Oba) uses a static permittivity of 11.3 to 12.0 by axis.", "The remaining notes are on the crystal's structure and ground state.", "r²SCAN+rVV10 puts Cu's and Ag's filled d levels too high, so such a compound's gap is typically 0.6 to 1.1 eV too narrow, and can close.", "With spin–orbit coupling a gap in r²SCAN+rVV10 is usually too narrow, so it needn't be nearer the real one than the gap without."], "caution": "Some of these results are doubtful; see the notes after them.", "structure": {"cell": {"a": 14.823, "b": 4.45, "c": 6.367, "beta": 115.52}, "sites": [["Ag", "2a", 0, 0, 0], ["Zn", "2a", 0.3389, 0, 0.3382], ["In", "2a", 0.6688, 0, 0.6552], ["Te", "2a", 0.1746, 0, 0.9364], ["Te", "2a", 0.4945, 0, 0.2489], ["Te", "2a", 0.8377, 0, 0.5656]], "relaxed_in": "r²SCAN+rVV10", "starting_structure": "a calculated one, made by putting other elements into a structure from the Materials Project or the Crystallography Open Database and relaxing it with the learned potential PET-OMat"}, "values": {"host_band_gap_eV": 1.02, "stable_charges": [1, 0, -1], "transition_levels": [{"charges": "+1/0", "above_valence_band_eV": 0.65, "below_conduction_band_eV": 0.37}, {"charges": "0/-1", "above_valence_band_eV": 0.85, "below_conduction_band_eV": 0.17}], "formation_energy_with_fermi_level_at_valence_band_top_eV": {"+1": 0.24, "0": 0.89, "-1": 1.74}, "formation_energy_with_fermi_level_in_mid_gap_eV": 0.75, "growth_for_these_energies": {"favours_the_defect": "most", "chemical_potentials_from_elements_at_0_K_eV": {"Sn": -0.3, "In": -0.77}, "in_equilibrium_with": ["the phases into which the crystal would decompose, in its place", "solid AgInTe₂ from the Materials Project", "solid AgSnTe₂ (structure by analogy)"]}, "unpaired_electrons": {"+1": 0, "0": 1, "-1": 0}, "capture_of_a_carrier": {"charge_before": 0, "captures": "hole", "zero_phonon_line_eV": 0.65, "relaxation_energy_eV": 0.21, "mean_phonon_energy_meV": 14, "huang_rhys_factor": 14.6, "classical_barrier_to_nonradiative_capture_eV": 0.24, "emission_peak_if_radiative_eV": 0.44, "emission_width_at_300_K_eV": 0.25}}, "ground_state": {"method": "r²SCAN+rVV10", "program": "our DFT code", "energy_above_hull_meV_per_atom": 14, "magnetic_order": "none"}, "notes_on_the_results": {"notes": ["Aligned by the mean electrostatic potential, HSE06's valence-band top lies 0.27 eV below r²SCAN+rVV10's, and its conduction-band bottom 0.19 eV above r²SCAN+rVV10's, whose gap is 0.55 eV with the supercell's settings. These values leave out spin–orbit coupling, which narrows the ground state's gap by 0.12 eV. Unless it is said below, a deep level stays put while those edges move, so its depth changes by that edge's shift.", "At a charge of +1, it has 4 Te at 2.77 to 2.83 Å, where In had 4 Te at 2.76 to 2.83 Å. At a charge of 0, with one unpaired electron and 83% of the atoms' spin on one Sn and four Te, it has 4 Te at 2.86 to 2.95 Å, where In had 4 Te at 2.76 to 2.83 Å. At a charge of −1, it has 3 Te at 2.85 to 3.01 Å, 1 Ag at 3.06 Å, 1 In at 3.28 Å and 1 Zn at 3.31 Å, where In had 4 Te at 2.76 to 2.83 Å (of which 1 Te is now 4.30 Å away), and lies 1.8 Å off the site.", "These energies put the crystal 14 meV per atom above its competing phases of other formulas, which is within the functional's error, so it is taken as level with them, which narrows the chemical potentials' range or fixes them.", "At a charge of 0 the defect can capture a hole from the valence-band top, which frees 0.65 eV. The atoms then move, by 3.7 amu^½ Å in mass-weighted distance, and give 0.21 eV to phonons, so the emission peaks at 0.44 eV. Of that relaxation, 0.03 eV is the correction for the cell's size, mostly for the ions' polarisation beyond it. The motion and its forces are only those within the cell. By the forces that set off that motion, the phonons' mean energy is 14 meV, and so the Huang–Rhys factor is 15. That makes the band 0.13 eV wide at half its height in the cold, and 0.25 eV at 300 K. The two states' parabolas cross 0.24 eV up, which is the classical barrier to capture without light. Any error in HSE06's gap passes into these energies. Stiff modes rule the phonons' mean energy, so the Huang–Rhys factor is a lower bound. In our tests in GaN, this method's emission peaks were 0.15 to 0.9 eV too low.", "These further numbers aren't settled. At a charge of 0 the search for a trapped electron found one that is bound by 0.36 eV, but only 22% of it lies on its leading atom. The distortion that traps the electron costs 0.23 eV, so that its light would peak at 0.43 eV.", "The level (0/−1) lies inside r²SCAN's own conduction band, and would leave the gap if it moved with that edge to HSE06's. The charge 0 is stable by only 0.10 eV, which is within this method's error, so it may not be stable at all. Only the nearest neighbours are listed, so longer bonds may be left out."]}, "run_times": {"this_property": ["Our DFT code, r²SCAN single point, 2 runs (6 atoms): 9 s (48 k-points) and 20 s (192 k-points) on 4 vCPUs (AMD EPYC).", "Our DFT code, r²SCAN single point with band energies (6 atoms, 135 k-points, bands at 164 k-points): 15 s on 16 vCPUs (AMD EPYC).", "Our DFT code, r²SCAN single point with band energies, 2 runs (6 atoms, 135 k-points): 21 s (bands at 16 k-points) and 30 s (bands at 4 k-points) on 4 vCPUs (AMD EPYC).", "Our DFT code, HSE06 single point with band energies (6 atoms, 72 k-points, bands at 1 k-point): 72 s on 16 vCPUs (AMD EPYC).", "Our DFT code, HSE06 single point (6 atoms, 72 k-points): 63 s on 16 vCPUs (AMD EPYC).", "Our DFT code, r²SCAN DFPT Γ-point phonons, permittivity and Born charges with their ground state (6 atoms, 192 k-points, further k-points of its own for the field's response): 1.7 min on 16 vCPUs (AMD EPYC).", "pydefect, finite-size charge corrections, 19 runs: 2 to 3 s each on 4 vCPUs (AMD EPYC), summing to 43 s.", "Its runs, timed or not, include those on the perfect crystal, and any on an element, but not those behind its hull of competing phases."]}}